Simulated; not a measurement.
{"formula": "NiAs", "space_group": "P-6m2", "property": "electric field gradients and quadrupole couplings", "method": {"name": "r²SCAN", "program": "our DFT code", "known_error": "In our tests on 74 crystals, 83 quadrupole couplings of various elements lay typically 10% from the measured ones, and within 25% four times in five, though small ones can be far off."}, "notes": ["The gradients are for atoms at rest. Vzz is the tensor's principal value of largest size. A coupling is the size of eQVzz/h, for the isotope's tabulated quadrupole moment Q (Stone, IAEA, INDC(NDS)-0833, 2021). A site's number counts its element's sites in the structure's order."], "caution": "Some of these results are doubtful; see the notes after them.", "structure": {"cell": {"a": 3.612, "c": 7.601}, "sites": [["Ni", "1a", 0, 0, 0], ["Ni", "2g", 0, 0, 0.3339], ["As", "1d", "1/3", "2/3", 0.5], ["As", "2i", "2/3", "1/3", 0.1733]], "relaxed_in": "r²SCAN", "starting_structure": "a calculated one from the Alexandria database"}, "values": {"sites": {"Ni1": {"Vzz_1e21_V_per_m2": 0.09, "asymmetry": 0.0, "isotope": "61Ni", "quadrupole_coupling_size_MHz": 0.358, "highest_NQR_line_MHz": 0.179}, "Ni2": {"Vzz_1e21_V_per_m2": -1.54, "asymmetry": 0.0, "isotope": "61Ni", "quadrupole_coupling_size_MHz": 6.04, "highest_NQR_line_MHz": 3.02}, "As1": {"Vzz_1e21_V_per_m2": 2.94, "asymmetry": 0.0, "Vzz_axis": "along c", "isotope": "75As", "quadrupole_coupling_size_MHz": 22.1, "highest_NQR_line_MHz": 11.1}, "As2": {"Vzz_1e21_V_per_m2": 10.1, "asymmetry": 0.0, "Vzz_axis": "along c (towards a neighbouring As)", "isotope": "75As", "quadrupole_coupling_size_MHz": 75.8, "highest_NQR_line_MHz": 37.9}}}, "ground_state": {"method": "r²SCAN", "program": "our DFT code", "energy_above_hull_meV_per_atom": 81, "magnetic_order": "none"}, "notes_on_the_results": {"notes": ["By Löwdin's projections, As1's p orbital along the axis of Vzz holds 1.19 electrons, and the two across it 1.23 each on average; As2's p orbital along the axis of Vzz holds 1.09 electrons, and the two across it 1.27 each on average. These counts move charge from anions to cations, so they compare only between sites with like neighbours, and to about 0.03 electron. In our tests an imbalance of under 0.2 electron followed the gradient poorly.", "The gradient at Ni1 and Ni2 is less sure than the known error says. In our repeats of gradients over 0.3 × 10²¹ V/m² that passed our other checks, our DFT code's and VASP's sizes differed by over a quarter at 17 of 48 sites of Ni and 12 of 44 of Ir, against 4% of all others.", "At Ni1 and Ni2, a coarser mesh of k-points may change the gradient by up to a quarter, or by 0.04 × 10²¹ V/m² where it is small.", "The remaining notes are on the crystal's structure and ground state.", "Another structure of this formula, one from the Materials Project in space group P6_3/mmc, lies 74 meV per atom below the crystal."]}, "run_times": {"this_property": ["Our DFT code, r²SCAN single point with electric field gradients, 2 runs (6 atoms): 16 s (2,700 k-points) and 30 s (5,819 k-points) on 4 vCPUs (AMD EPYC).", "Our DFT code, r²SCAN single point (6 atoms, 1,372 k-points): 12 s on 4 vCPUs (AMD EPYC).", "Together these used 3.9 vCPU-minutes."]}}